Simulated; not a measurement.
{"formula": "Ti(CO3)2", "space_group": "P2_1/c", "property": "relaxed structure and formation energy", "method": {"name": "r²SCAN", "program": "dft", "known_error": "On oxides and halides in our tests, it missed measured formation enthalpies by 0.07 eV per atom and volumes by 1% on average. Its competing phases and elements may have used any of our builds. Put on one zero, their energies agreed within 0.13 meV per atom in nine of ten, but about one magnetic run in fifty ended in another state."}, "notes": ["The hull is built from a list of measured and predicted phases of these elements, in the same method. Most of those were relaxed by a learned potential and then loosely by DFT, which in a few left the potential's cell as it was.", "In our tests the cohesive energies of 22 transition metals missed by 0.4 eV per atom on average, and a compound carries its elements' errors in proportion.", "A label such as O1 counts that element's sites, in the structure's order.", "The formation energy is relative to ω-Ti (lower in r²SCAN than its usual form), graphite and O₂ molecules.", "Our list of phases has no other structure of this formula, so none was compared.", "The gap in r²SCAN is typically 20 to 30% too narrow, by our tests."], "values": {"formation_energy_eV_per_atom": -1.971, "energy_above_hull_meV_per_atom": 47, "cohesive_energy_eV_per_atom": 6.08, "band_gap_eV": 2.32, "gap_is_direct": false, "least_direct_gap_eV": 2.37, "density_g_per_cm3": 2.67, "volume_Å3_per_atom": 11.62, "magnetic_order": "none", "dimensions_of_bonding": 3, "is_polar": false, "nearest_neighbours_Å": {"C–O": 1.26, "Ti–O": 1.91}, "neighbours": {"Ti": "6 O (2 at 1.91, 2 at 1.92 and 2 at 2.00 Å) [TiO₆ octahedron]", "C": "3 O (1 at 1.26 and 2 at 1.28 Å)", "O1": "1 C at 1.28 Å and 1 Ti at 1.92 Å (C–O–Ti 144°)", "O2": "1 C at 1.28 Å and 1 Ti at 1.91 Å (C–O–Ti 148°)", "O3": "1 C at 1.26 Å and 1 Ti at 2.00 Å (C–O–Ti 133°)"}, "lowest_mixture_of_other_formulas": [{"formula": "CO2", "space_group": "Pa-3", "share_of_atoms": 0.667, "formation_energy_eV_per_atom": -1.365, "structure_is_from": "the Materials Project"}, {"formula": "TiO2", "space_group": "I4_1/amd", "share_of_atoms": 0.333, "formation_energy_eV_per_atom": -3.326, "structure_is_from": "the Materials Project"}], "energy_above_that_mixture_meV_per_atom": 47}, "structure": {"cell": {"a": 4.716, "b": 8.043, "c": 6.383, "beta": 120.23}, "sites": [["Ti", "2a", 0, 0, 0], ["C", "4e", 0.3687, 0.1926, 0.7989], ["O", "4e", 0.2077, 0.0734, 0.8235], ["O", "4e", 0.2385, 0.1622, 0.2451], ["O", "4e", 0.3503, 0.6704, 0.6759]], "relaxed_in": "r²SCAN", "before_relaxation": {"source": "a calculated one from the Open Quantum Materials Database", "space_group": "P2_1/c", "cell": {"a": 4.61, "b": 7.862, "c": 6.04, "beta": 114.15}, "sites": [["Ti", "2a", 0, 0, 0], ["C", "4e", 0.3723, 0.1737, 0.7659], ["O", "4e", 0.2191, 0.0424, 0.7904], ["O", "4e", 0.2238, 0.1831, 0.2056], ["O", "4e", 0.3368, 0.6661, 0.7005]]}}, "notes_on_the_results": {"notes": ["DFT reaches this structure both by itself and after a learned potential has taken the relaxation's first steps. No distortion of lower symmetry was looked for, except any that an order of spins or orbitals brings, so the crystal may be unstable against one.", "Through its 6 O, Ti shares corners with 6 C. Through its 3 O, C shares corners with 3 Ti.", "The TiO₂ in the mixture lies 14 meV per atom below its usual form, which is in space group P4_2/mnm (COD 9001681).", "No moments survive from a start with parallel spins.", "The band gap is indirect, from the zone-boundary point k = (0.5, 0, 0) to Γ. The least direct gap lies at Γ. Here k is in the reciprocal axes of the conventional cell."]}, "run_times": {"relaxation_and_ground_state": ["The learned potential PET-MAD, first guess at the structure, which DFT may not use (18 atoms): 16 s on 4 vCPUs (Intel Xeon).", "r²SCAN single point, 3 runs (18 atoms): from 16 s (180 k-points) to 28 s (48 k-points, spin-polarised) on 4 vCPUs (Intel Xeon), summing to 61 s.", "r²SCAN relaxation, 3 runs (18 atoms): from 10 s (36 k-points, 2 steps) to 24 s (48 k-points, 11 steps) on 4 vCPUs, summing to 49 s.", "r²SCAN relaxation (18 atoms, 40 k-points, 8 steps): 6 s on 16 vCPUs (AMD EPYC).", "r²SCAN single point with band energies (18 atoms, 40 k-points, bands at 108 k-points): 7 s on 16 vCPUs (AMD EPYC).", "r²SCAN single point with band energies (18 atoms, 40 k-points, bands at 10 k-points): 9 s on 4 vCPUs (AMD EPYC).", "Together these used 12 vCPU-minutes."]}}